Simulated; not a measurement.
{"formula": "TiMnRu2", "space_group": "P4/mmm", "property": "magnetic moments under pressure", "method": {"name": "r²SCAN, from cells of slightly less and more volume with the shape and atoms relaxed, at 0 K", "program": "dft", "known_error": "In our tests of r²SCAN on three strongly magnetic metals, the net moment's fall with pressure was within 12% of the measured one in two of them, but three times too small in YFe₂, and in 29 crystals whose d ln m/d ln V was 1 or more, another meta-GGA found no magnetic order in half, and typically differed by a factor of two in the rest."}, "notes": ["The remaining notes are on the crystal's structure and ground state.", "r²SCAN can give a metal moments that are too large, or that the real one lacks, and can choose the wrong order."], "structure": {"cell": {"a": 4.259, "c": 3.064}, "sites": [["Ti", "1a", 0, 0, 0], ["Mn", "1c", 0.5, 0.5, 0], ["Ru", "2e", 0, 0.5, 0.5]], "relaxed_in": "r²SCAN", "starting_structure": "a calculated one from the Alexandria database"}, "values": {"log_moment_slope_with_log_volume": 0.8, "hydrostatic_bulk_modulus_GPa": 217}, "ground_state": {"method": "r²SCAN", "program": "dft", "energy_above_hull_meV_per_atom": 0, "magnetic_order": "ferromagnetic"}, "notes_on_the_results": {"notes": ["With 2% less and more volume (steps of 0.02 in ln V), and the shape and atoms relaxed, in the same magnetic order, the pressure changes by +4.55 and −4.14 GPa, which is a bulk modulus of 217 GPa. Each 1% of volume changes a by 0.34% and c by 0.33%.", "The integral of the spin density's size, which is 1.07 μB per atom, changes by −1.59% when squeezed and by +1.60% when stretched, so d ln m/d ln V is 0.80. The net moment changes by −0.009 and +0.010 μB per formula unit."]}, "run_times": {"this_property": ["r²SCAN relaxation in a fixed cell, 5 runs (4 atoms, 3,630 k-points, spin-polarised, 1 step): 9 to 16 s each on 16 vCPUs, summing to 59 s."]}}